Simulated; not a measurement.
{"formula": "Mn2Pd7Au3", "space_group": "Fmmm", "property": "pair of antisites", "of": {"defect": "Mn and Pd on each other's sites", "charge": 0}, "method": {"name": "r²SCAN supercell, relaxed in a fixed cell", "program": "dft", "known_error": "It wasn't checked against measurement; in our tests larger cells changed it by up to 0.52 eV, and may change it by more where the two atoms aren't neighbours or leave their sites."}, "notes": ["Two nearby atoms of unlike elements, from among Au, Mn and Pd, were exchanged in an antiferromagnetic supercell of 48 atoms that repeats every 9.3 Å, and all atoms were relaxed in the fixed cell.", "An element's sites are numbered in the order in which the structure lists them.", "The values leave out spin–orbit coupling.", "The remaining notes are on the crystal's structure and ground state.", "r²SCAN can give a metal moments that are too large, or that the real one lacks, and can choose the wrong order."], "caution": "The crystal's structure or ground state is in some doubt; see the notes after the results.", "values": {"energy_to_exchange_two_nearby_atoms_eV": -0.05}, "structure": {"cell": {"a": 5.64, "b": 7.796, "c": 16.965}, "sites": [["Mn", "8i", 0, 0, 0.3329], ["Pd", "4a", 0, 0, 0], ["Pd", "8f", 0.25, 0.25, 0.25], ["Pd", "16j", 0.25, 0.25, 0.0845], ["Au", "4b", 0, 0, 0.5], ["Au", "8i", 0, 0, 0.1666]], "relaxed_in": "r²SCAN", "starting_structure": "a calculated one from the Alexandria database"}, "ground_state": {"method": "r²SCAN", "program": "dft", "energy_above_hull_meV_per_atom": 10, "magnetic_order": "antiferromagnetic"}, "notes_on_the_results": {"notes": ["The cheapest pair is Mn–Pd1 (4.00 Å), whose exchange takes −0.05 eV. Since that is below zero, the crystal is lower with some atoms exchanged than in this order.", "The mean distance to the atoms that were nearest to each site goes from 2.80 to 2.81 Å with Pd on Mn's site (8 Pd and 4 Au) and from 2.81 to 2.80 Å with Mn on Pd1's site (8 Pd and 4 Au).", "The exchanged atoms' moments: Mn +4.2 μB, against −4.3 on its own site. Each is counted in a sphere whose size follows the atom's shortest bond, so part of a change can come from that. It has a net moment of 9.46 μB.", "A learned potential (PET-OMat) gave DFT its first guesses, and found no other low minimum by pushing the atoms around this pair, leaving aside any in which it goes back. Also relaxed: Mn–Pd3 (2.78 Å), 0.14 eV higher; Au1–Mn (2.83 Å), 0.15 eV higher; Au2–Mn (2.82 Å), 0.18 eV higher; Au2–Pd1 (2.83 Å), 0.18 eV higher; Au2–Pd3 (2.78 Å), 0.20 eV higher; Au1–Pd1 (2.82 Å), 0.26 eV higher; Au2–Pd2 (2.79 Å), 0.26 eV higher; Au1–Pd3 (2.80 Å), 0.28 eV higher; Au1–Pd2 (4.88 Å), 0.41 eV higher; Mn–Pd2 (2.79 Å), 0.51 eV higher. Part of that comparison is only on the relaxation's coarser k-points.", "The remaining notes are on the crystal's structure and ground state.", "A non-collinear magnetic order, of which none was calculated, is likely to be lower."]}, "run_times": {"this_property": ["The learned potential PET-OMat, relaxations of a supercell with an antisite pair (48 atoms, 11 defect positions): 25 s on 16 vCPUs (Intel Xeon).", "r²SCAN relaxation in a fixed cell, 14 runs (48 atoms, 24 k-points, spin-polarised): from 76 s (4 steps) to 4.0 min (3 steps) on 16 vCPUs, summing to 29 min.", "r²SCAN single point, 28 runs (spin-polarised): from 19 s (24 atoms, 48 k-points) to 12 min (48 atoms, 192 k-points) on 16 vCPUs, summing to 74 min.", "Together these used 28 vCPU-hours.", "Its runs, timed or not, include those on the perfect crystal."]}}